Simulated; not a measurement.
{"material": "amorphous SiO₂/largely crystalline HfO₂ with an oxide layer of 75% Ba and 25% Ga", "family": "dipole layers between amorphous silica and largely crystalline hafnia", "design": {"dopant": "Ba", "codopant": "Ga", "share": 25}, "added_cations_1e14_per_cm2": {"Ba": 5.44, "Ga": 1.81}, "method": "Learned potentials made this structure. NEP89 quenched the two films, and PET-MAD relaxed them, and then, with every mass set to 25 u, melted the middle of the stack at 5000 K, held it at 3200 K for 4.5 ps, cooled it to 1400 K in 9 ps and then to 100 K, and relaxed it. r²SCAN at 500 eV (PAW, Γ point, dipole correction) then relaxed it for up to 12 steps, towards 0.12 eV/Å. Atoms tagged 0 stayed where the potentials put them, and those tagged 2 moved as one body. The undoped stacks' and crystalline oxides' values were calculated beforehand in the DFT code, with the same PAW files. A threshold shift is the vacuum step of a blank, which is the same stack with a layer of HfO₂, less this stack's.", "check_against_measurements": "This method missed its check: for six elements, differences between mean shifts were 0.32 V off, where 0.25 was allowed and predicting no change gives 0.44. That supports a large change's direction, and not its size. The other quantities are unchecked. No measured shift was compared for Ba. No measured shift was compared for Ga.", "limits": "There is no silicon channel, gate metal or fixed charge, and the layer was put at the interface by hand. The potentials have no explicit long-range electrostatics. PET-MAD's energies favour large dipoles more than r²SCAN's do, so it probably exaggerates differences between layers. The slab's free faces can set its gap. The melt's height is fixed by an assumed volume for each oxide, which the added thickness mostly repeats.", "note": "This is one small glass. Its step scatters from glass to glass by 0.6 to 1.2 V, depending on the layer, so only the mean of many is a prediction. A state's shares are as the DFT code divides it among the atoms, and another division would give other shares.", "zero_of_the_shifts": "The blank only adds HfO₂ to HfO₂, which should shift nothing, yet its vacuum step lies 0.26 ± 0.05 V from that of the stack with no layer, for an unknown cause. So the zero of these shifts is unsure by about that much, and those from the blank were mostly more negative than the measured ones.", "threshold_shift_of_all_cells_V": {"mean": -0.986, "standard_error": 0.088, "cells": 128, "mean_from_the_stack_with_no_layer": -0.721}, "r2SCAN": {"vacuum_step_hafnia_less_silica_eV": -1.264, "slab_gap_eV": 4.033, "highest_filled_state_shares": {"O": 0.93, "Si": 0.0, "Hf": 0.01, "Ba": 0.03, "Ga": 0.03}, "lowest_empty_state_shares": {"O": 0.4, "Si": 0.0, "Hf": 0.6, "Ba": 0.0, "Ga": 0.0}, "threshold_shift_V": 0.266, "largest_force_left_eV_per_angstrom": 0.603, "dopants": {"Ba": {"effective_coordination_number": 4.52, "oxygen_bond_angstrom": 2.661, "share_of_its_oxygens_on_Si": 0.5, "share_of_its_oxygens_on_Hf": 0.45}, "Ga": {"effective_coordination_number": 4.22, "oxygen_bond_angstrom": 1.865, "share_of_its_oxygens_on_Si": 0.0, "share_of_its_oxygens_on_Hf": 0.89}}, "Si_O_Si_bridges": 44, "oxygens_on_one_Si": 8, "O_O_bonds": 0}, "structure_from_the_learned_potentials": {"cell_angstrom": [10.5, 10.5, 30.0], "elements": "O O Si Si Si Si O Si O O O Si O O O O O O O O Si Si Si Si O O O O O O O Si O O O O O O Si O Si O O O Si Si Si Si O O Si Si Si O O O Si O O O O O O Si Si Si O O O O O O Hf O O O Hf O Hf O O Hf Hf O Hf O O O O Hf O Hf Hf O O O O O O O O O O O O O O O O Hf O O Hf Hf O Hf O O O O Hf Hf Hf O Hf Hf Hf Hf O O O O O O Hf O O O O Hf Hf O O Hf O Ba O Ba O Ba Ba O Ga O O Ga Ba O O Ba O", "tags": "01000011111001110101001001000010001001101101101111101111101100010011000011211122222122212221112211222121211111121222211212121221121122211211212111111111111111111", "positions_angstrom": [[1.488, 1.186, 7.194], [3.474, 1.472, 10.065], [5.208, 3.607, 6.538], [2.001, 6.512, 8.758], [0.108, 1.765, 7.888], [2.524, 10.424, 6.968], [9.706, 2.952, 11.527], [8.347, 9.953, 16.356], [3.136, 3.305, 11.876], [3.494, 0.66, 12.566], [6.688, 2.545, 12.758], [10.142, 4.735, 8.188], [2.964, 9.984, 8.486], [9.54, 8.135, 10.379], [4.651, 9.758, 10.614], [0.424, 7.24, 14.884], [0.076, 7.246, 5.394], [1.01, 7.855, 12.191], [6.92, 10.474, 6.406], [9.075, 7.737, 12.969], [5.449, 0.636, 6.74], [6.545, 5.991, 6.679], [3.912, 4.729, 11.667], [3.738, 6.014, 6.402], [5.057, 3.62, 8.154], [6.487, 3.786, 10.283], [7.717, 6.801, 5.923], [5.443, 2.107, 6.061], [2.614, 6.814, 5.57], [1.752, 9.341, 6.036], [2.389, 7.232, 10.132], [5.653, 4.68, 9.217], [9.348, 0.839, 7.379], [1.266, 7.563, 7.762], [7.318, 9.3, 11.255], [9.539, 5.99, 7.367], [3.376, 6.123, 7.988], [5.473, 9.706, 13.348], [9.268, 4.486, 11.094], [9.103, 8.836, 6.509], [4.382, 9.802, 12.228], [0.405, 1.92, 9.428], [10.342, 3.314, 7.408], [4.274, 0.423, 18.848], [6.619, 3.85, 11.922], [9.23, 7.217, 6.323], [2.83, 1.728, 11.526], [9.401, 7.609, 14.628], [4.369, 5.149, 10.165], [9.158, 4.491, 9.48], [10.371, 1.588, 10.886], [4.172, 0.146, 9.365], [2.464, 7.349, 11.727], [7.951, 4.82, 12.005], [10.236, 5.735, 11.526], [3.453, 8.426, 12.416], [10.022, 7.364, 11.724], [7.96, 9.428, 8.603], [1.248, 1.368, 11.717], [9.384, 0.305, 10.738], [6.523, 4.466, 6.112], [3.907, 4.44, 5.975], [3.986, 0.092, 6.22], [8.457, 9.407, 10.202], [1.427, 7.761, 6.146], [8.323, 10.082, 7.177], [5.329, 4.765, 12.488], [2.928, 5.875, 12.294], [5.176, 6.732, 6.212], [1.083, 5.178, 8.798], [6.45, 5.825, 8.33], [5.37, 0.556, 8.359], [7.516, 1.747, 20.45], [5.799, 2.866, 20.683], [7.521, 4.212, 22.784], [9.281, 5.394, 20.868], [2.617, 9.528, 18.647], [7.253, 5.658, 18.711], [7.522, 7.993, 24.163], [0.527, 6.747, 22.581], [4.022, 4.218, 22.793], [5.772, 5.329, 23.067], [4.02, 7.996, 24.168], [8.052, 8.759, 17.404], [5.772, 0.085, 23.075], [0.522, 4.217, 22.793], [9.271, 1.448, 24.555], [5.324, 3.548, 17.388], [2.271, 1.452, 24.563], [4.021, 2.748, 24.187], [5.772, 1.45, 24.553], [0.58, 6.569, 20.401], [7.668, 6.674, 20.336], [9.395, 2.599, 20.624], [2.272, 9.145, 24.6], [2.272, 3.897, 24.606], [3.597, 3.292, 19.51], [2.03, 7.837, 19.821], [9.268, 3.893, 24.605], [0.524, 9.471, 22.783], [4.014, 1.499, 22.6], [9.527, 7.707, 19.794], [2.27, 6.702, 24.546], [4.096, 5.769, 18.692], [7.52, 1.495, 22.598], [9.751, 3.451, 17.06], [0.635, 5.232, 18.884], [5.723, 5.794, 20.873], [2.453, 5.609, 16.685], [5.715, 4.252, 19.148], [7.606, 3.204, 18.98], [4.01, 6.747, 22.582], [8.941, 9.515, 19.057], [0.524, 7.995, 24.168], [5.774, 9.14, 24.595], [2.272, 0.09, 23.08], [7.522, 9.467, 22.776], [4.406, 8.567, 19.676], [9.142, 9.203, 15.062], [4.02, 9.472, 22.783], [0.541, 1.69, 16.818], [0.522, 2.748, 24.187], [4.112, 1.652, 20.49], [9.273, 6.698, 24.535], [0.436, 1.177, 20.452], [9.272, 5.328, 23.067], [2.271, 5.335, 23.072], [3.858, 6.81, 20.421], [5.743, 0.368, 21.036], [5.775, 3.894, 24.606], [0.517, 10.076, 19.233], [2.361, 0.57, 20.898], [5.77, 6.7, 24.533], [0.523, 1.5, 22.6], [7.522, 2.746, 24.183], [2.316, 5.544, 20.997], [9.139, 0.155, 20.916], [9.27, 9.138, 24.593], [7.264, 0.387, 18.971], [9.567, 3.843, 19.029], [9.273, 0.084, 23.076], [7.18, 8.538, 19.995], [7.52, 6.741, 22.579], [2.376, 4.275, 18.19], [7.156, 0.328, 15.763], [0.989, 4.686, 14.93], [0.45, 1.414, 14.947], [7.82, 0.4, 13.21], [2.145, 3.024, 16.705], [7.29, 4.59, 16.156], [4.756, 1.312, 16.46], [3.199, 8.411, 17.122], [3.907, 6.713, 16.874], [8.307, 6.566, 15.092], [5.259, 6.443, 15.758], [5.832, 9.731, 19.556], [1.628, 9.551, 14.843], [9.469, 0.292, 17.245], [0.804, 2.555, 19.01], [6.188, 7.242, 13.65], [2.027, 0.274, 17.126]]}, "structure_after_r2SCAN": {"cell_angstrom": [10.5, 10.5, 30.0], "elements": "O O Si Si Si Si O Si O O O Si O O O O O O O O Si Si Si Si O O O O O O O Si O O O O O O Si O Si O O O Si Si Si Si O O Si Si Si O O O Si O O O O O O Si Si Si O O O O O O Hf O O O Hf O Hf O O Hf Hf O Hf O O O O Hf O Hf Hf O O O O O O O O O O O O O O O O Hf O O Hf Hf O Hf O O O O Hf Hf Hf O Hf Hf Hf Hf O O O O O O Hf O O O O Hf Hf O O Hf O Ba O Ba O Ba Ba O Ga O O Ga Ba O O Ba O", "tags": "01000011111001110101001001000010001001101101101111101111101100010011000011211122222122212221112211222121211111121222211212121221121122211211212111111111111111111", "positions_angstrom": [[1.488, 1.186, 7.194], [3.478, 1.502, 10.008], [5.208, 3.607, 6.538], [2.001, 6.512, 8.758], [0.108, 1.765, 7.888], [2.524, 10.424, 6.968], [9.756, 2.913, 11.523], [7.977, 8.67, 16.361], [3.09, 3.392, 11.79], [3.58, 0.808, 12.523], [6.872, 2.465, 12.789], [10.142, 4.735, 8.188], [2.964, 9.984, 8.486], [9.527, 8.114, 10.353], [4.609, 9.76, 10.629], [-0.133, 5.927, 14.566], [0.076, 7.246, 5.394], [0.9, 7.691, 12.247], [6.92, 10.474, 6.406], [8.874, 7.344, 12.793], [5.449, 0.636, 6.74], [6.545, 5.991, 6.679], [3.967, 4.767, 11.664], [3.738, 6.014, 6.402], [5.057, 3.62, 8.154], [6.421, 3.724, 10.3], [7.717, 6.801, 5.923], [5.443, 2.107, 6.061], [2.614, 6.814, 5.57], [1.752, 9.341, 6.036], [2.334, 7.243, 10.14], [5.653, 4.68, 9.217], [9.348, 0.839, 7.379], [1.266, 7.563, 7.762], [7.32, 9.355, 11.253], [9.539, 5.99, 7.367], [3.376, 6.123, 7.988], [5.319, 9.653, 13.392], [9.272, 4.402, 11.014], [9.103, 8.836, 6.509], [4.287, 9.852, 12.232], [0.41, 1.882, 9.426], [10.342, 3.314, 7.408], [3.796, -0.814, 18.79], [6.663, 3.77, 11.945], [9.23, 7.217, 6.323], [2.858, 1.8, 11.467], [8.956, 6.641, 14.326], [4.416, 5.226, 10.174], [9.112, 4.386, 9.406], [10.401, 1.542, 10.89], [4.172, 0.146, 9.365], [2.396, 7.365, 11.732], [7.984, 4.744, 11.913], [10.286, 5.637, 11.307], [3.221, 8.575, 12.409], [9.95, 7.204, 11.627], [7.96, 9.428, 8.603], [1.29, 1.403, 11.721], [9.442, 0.25, 10.764], [6.523, 4.466, 6.112], [3.907, 4.44, 5.975], [3.986, 0.092, 6.22], [8.466, 9.412, 10.208], [1.427, 7.761, 6.146], [8.323, 10.082, 7.177], [5.348, 4.645, 12.529], [3.076, 5.986, 12.315], [5.176, 6.732, 6.212], [1.083, 5.178, 8.798], [6.45, 5.825, 8.33], [5.37, 0.556, 8.359], [7.002, 0.477, 20.414], [5.282, 1.607, 20.628], [7.011, 2.94, 22.74], [8.77, 4.12, 20.839], [2.058, 8.358, 18.698], [6.852, 4.378, 18.687], [7.012, 6.721, 24.119], [0.016, 5.475, 22.538], [3.511, 2.946, 22.75], [5.262, 4.057, 23.024], [3.509, 6.724, 24.125], [7.773, 7.417, 17.372], [5.262, -1.187, 23.032], [0.011, 2.945, 22.75], [8.761, 0.175, 24.512], [4.959, 2.444, 17.229], [1.76, 0.18, 24.519], [3.511, 1.476, 24.143], [5.261, 0.177, 24.51], [0.075, 5.322, 20.374], [7.164, 5.42, 20.329], [8.869, 1.358, 20.571], [1.761, 7.872, 24.556], [1.761, 2.625, 24.563], [3.149, 2.004, 19.334], [1.518, 6.601, 19.852], [8.758, 2.621, 24.561], [0.014, 8.199, 22.74], [3.504, 0.227, 22.556], [8.999, 6.469, 19.872], [1.76, 5.43, 24.503], [3.561, 4.53, 18.654], [7.01, 0.223, 22.554], [9.243, 2.29, 17.024], [0.081, 4.04, 18.832], [5.218, 4.528, 20.804], [1.909, 4.383, 16.648], [5.254, 2.991, 19.062], [7.075, 1.903, 18.945], [3.499, 5.475, 22.539], [8.436, 8.25, 19.079], [0.013, 6.722, 24.124], [5.263, 7.868, 24.551], [1.761, -1.182, 23.037], [7.011, 8.195, 22.733], [3.876, 7.314, 19.638], [8.974, 8.102, 15.16], [3.509, 8.2, 22.74], [-0.015, 0.542, 16.793], [0.011, 1.476, 24.144], [3.618, 0.408, 20.433], [8.762, 5.425, 24.491], [-0.086, -0.031, 20.409], [8.761, 4.056, 23.023], [1.761, 4.062, 23.028], [3.341, 5.553, 20.389], [5.223, -0.899, 20.991], [5.264, 2.622, 24.562], [-0.015, 8.818, 19.251], [1.855, -0.669, 20.811], [5.259, 5.428, 24.49], [0.013, 0.227, 22.557], [7.011, 1.474, 24.14], [1.807, 4.257, 20.94], [8.621, -1.072, 20.89], [8.76, 7.866, 24.549], [6.748, -0.901, 18.931], [8.993, 2.648, 18.992], [8.763, -1.188, 23.033], [6.645, 7.265, 19.942], [7.009, 5.469, 22.536], [1.817, 3.054, 18.162], [6.658, -1.214, 15.71], [0.516, 3.411, 14.8], [-0.158, 0.333, 14.907], [7.776, 0.054, 13.412], [1.638, 1.816, 16.661], [6.696, 3.954, 16.002], [4.295, 0.229, 16.42], [2.508, 7.206, 17.153], [3.294, 5.542, 16.931], [7.626, 5.821, 14.599], [4.698, 5.582, 15.857], [5.302, 8.469, 19.5], [1.149, 8.234, 15.064], [8.923, -0.838, 17.285], [0.285, 1.379, 18.981], [5.551, 7.162, 14.115], [1.454, -0.879, 17.2]]}, "run_times": ["melt and quench of 2 cells with the learned potential PET-MAD, 64 runs (161 atoms): 2,061 to 5,702 s each on 4 vCPUs (AMD EPYC, Intel Xeon).", "r²SCAN relaxation, 128 runs (161 atoms): 118 to 1,322 s each on 16 vCPUs (AMD EPYC, Intel Xeon).", "HSE06 single point, 4 runs (161 atoms): 533 to 965 s each on 16 vCPUs (AMD EPYC, Intel Xeon)."]}